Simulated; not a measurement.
{"series": "Guests put into the same voids of amorphous TaC, in which only the guest changes", "guest": "Li", "host": "amorphous TaC", "what": "One extra Li atom, put in turn into each cell's roomiest void and the roomiest that lies 4.5 Å or more from that, and the lowest way that was found out of the place in which it comes to rest. That can be the site of a host atom, which it has pushed away. These are single hops, often uphill or with neighbours moving too, and not a path across the film.", "method": "Plane-wave PAW DFT in our DFT code, in neutral cells at the host's own lattice, with a Gaussian smearing of 0.1 eV and no vibrational terms. r²SCAN relaxed the atoms to about 0.025 eV/Å, and ran climbing-image elastic bands to 0.06, at the one k-point (¼, ¼, ¼) and without the program's default test that a top has only one unstable direction. Its energies are single points with a search for lower electronic states, on a shifted 2×2×2 mesh, with a smooth cutoff centred on 510 eV, and are extrapolated to no smearing. PBEsol and RPBE have the same structures, scaled to the host's volume in that functional, with no relaxation or search of their own, so a very low barrier can come out negative. They start from r²SCAN's state, or for a foreign guest from V to Ni afresh, with a moment on it.", "search": "The learned potential PET-MAD-S 1.6 let the guest fall, up to six times, to any lower state that it found within 2 Å or behind a barrier under 0.3 eV. It then pulled it in up to 16 directions until it rested in a well 2 Å or more away, and relaxed up to six of those paths. r²SCAN ran up to four of the lowest. From r²SCAN's start, another learned potential then made bands to up to 32 points around the guest, and r²SCAN ran up to three of the lowest. Where r²SCAN met a lower start, both searches proposed again from there, for up to six rounds in all. r²SCAN's lowest band from the last start that moves the guest 1.8 Å or more is given, with any that ends in a well preferred.", "definitions": "The solution energy is the cell's with the guest, less the host's and that of an atom of the guest's element. Where the host relaxed to a lower state once the guest was taken out, that state is the reference (host_settled_by_eV). The barrier is the path's top over its start, and the top over the element is the sum of those two. Any settling of the glass along the path counts in its top and end. Where the guest's resting place includes the chief moves of a still lower state, which the same cell reached once a guest was taken out in another run, that one is the reference (host_settled_in_another_run_by_eV). An element's reference is its crystal, relaxed in each functional: body-centred cubic Li. A rate is (kT/h) exp(−barrier/kT), with that prefactor assumed, for a guest that is already at the start. It ignores the hop back, and so is no rate of diffusion. Neighbours lie within 0.45 Å of the sum of the two covalent radii. Charges and volumes are Bader's, and are null where the program warned of unstable basins at or beside the guest, and for Be, whose charges proved erratic. Moments are Hirshfeld's, and in a host that is otherwise no magnet a small one on the cell alone may be an artefact. atoms_near lists those within 3.6 Å of the guest, by their x, y and z from it in Å. band is at the one k-point, and gives each image's distance of the guest from its start in Å, and its energy in eV. Of the other bands, an unfinished one was usually stopped as too high, so its top is no saddle, and one to no well ends under 0.05 eV below its top. band's_warnings are the program's own codes. estimated_change_at_a_relaxed_volume_eV comes from the pressures and the bulk modulus, and isn't included in any value.", "lab_check": "This missed its check. It rests on three loose measurements of Cu's activation energy, with a mark of 25% on average. The last probably includes the energy of solution, and our mean top over the element is 58% under it. We found no value that we could use for amorphous Ta–N, Ta–Si–N, Ti–Si–N, W–N or a carbide. In 32 scored cases in metallic glasses the same barrier was on average 53% off, and too low in all. So these single hops' barriers and rates shouldn't be taken for those of long-range diffusion. No solution energy was checked.", "known_errors": "Sites differ, so in nitrides and carbides a case's mean solution energy has a standard error of about 0.24 eV (34% of its typical size), and its mean barrier one of 0.23 eV (18%). In other hosts those are 0.16 eV (26%) and 0.18 eV (16%). A missed path leaves a barrier too high, and a missed site leaves a solution energy too high and usually its barrier too low. A settling of the glass that no run exposed counts as binding, and leaves a solution energy too low. The later rounds of the search lowered the first round's top by over 0.1 eV in 161 of 791 voids. In 5% of hops the motion across the top is chiefly the host's, so the barrier of the guest's own step may differ. In 15 cases, a search twice as hard from another seed moved 90 solution energies by a mean of 0.24 eV (31% of their mean size): 22 down and 14 up by over 0.1 eV, and at worst by 2.0. It moved 88 barriers by a mean of 0.29 eV (22% of their mean size): 22 down and 24 up by over 0.1 eV, and at worst by 2.5. It moved those 15 cases' mean barriers by a mean of 0.16 eV (12% of their mean size). Going from the one k-point to the mesh moved 1309 barriers of voids and vacancies by a mean of 0.05 eV (5% of their mean size), and a 3×3×3 mesh then moved 16 voids' barriers by a mean of 0.02 eV (1% of their mean size). VASP's r²SCAN, on the same structures, differed from 23 barriers by a mean of 0.005 eV (0.5% of their mean size). The test of a top's order left 13 voids' barriers unchanged, 12 of them in metallic glasses. Three more, in trial cells of nitrides, gave no comparison, as the repeat found a lower start. No larger cell was tried.", "the_host": {"cells": "3 periodic cells with no surface, chosen from four or five for a low energy and no strong Bragg peak, though so small a cell can be partly ordered or demixed. Learned potentials quenched them from the melt (NEP89, under 1 GPa, at about 800 K/ps; PET-MAD-S 1.6 at about 400 K/ps). The learned PET-MAD-S 1.6 annealed each briefly and kept whichever of 440 or more local disturbances, swaps of unlike atoms among them, lowered it, and r²SCAN relaxed it to about zero stress. Such a glass can still settle further, and a deposited film can be more porous, less pure or crystalline.", "atoms_in_a_cell": {"C": 56, "Ta": 56}, "in_r²SCAN_without_spin": {"density_g_cm3": 13.17, "one_cell's_rough_bulk_modulus_GPa": 240, "states_at_the_Fermi_level_per_eV_and_atom": 0.29, "mean_Bader_charges_e": {"C": -1.66, "Ta": 1.66}}}, "over_the_voids": {"solution_energy_eV": {"count": 6, "r²SCAN's_standard_error": 0.08, "methods'_agreement_beyond_0.05_eV": {"on_each_member's_sign": {"agree": 6, "disagree": 0}, "on_each_pair's_order": {"agree": 12, "disagree": 0, "too_close_to_tell": 3}}}, "barrier_eV": {"count": 6, "r²SCAN's_standard_error": 0.25, "methods'_agreement_beyond_0.05_eV": {"on_each_member's_sign": {"agree": 6, "disagree": 0}, "on_each_pair's_order": {"agree": 13, "disagree": 1, "too_close_to_tell": 1}}}, "top_over_the_element_eV": {"count": 6, "r²SCAN's_range": [0.22], "r²SCAN's_standard_error": 0.24, "methods'_agreement_beyond_0.05_eV": {"on_each_member's_sign": {"agree": 5, "disagree": 0, "too_close_to_tell": 1}, "on_each_pair's_order": {"agree": 14, "disagree": 0, "too_close_to_tell": 1}}}}, "voids": [{"cell": 1, "doubts": ["Some of these results are doubtful; see the notes after them."], "solution_energy_eV": {"PBEsol": -0.96, "RPBE": -0.64}, "top_over_the_element_eV": {"PBEsol": 0.59, "RPBE": 0.65}, "end_over_start_eV": {"PBEsol": 1.22, "RPBE": 1.0}, "log10_of_the_hop's_rate_per_s": {"100 °C": {"r²SCAN": -3.1, "PBEsol": -8.0, "RPBE": -4.6, "spread": 4.9}, "400 °C": {"r²SCAN": 4.3, "PBEsol": 1.6, "RPBE": 3.5, "spread": 2.7}}, "host_settled_by_eV": {"r²SCAN": 0.79}, "in_r²SCAN": {"start's_distance_from_the_void_Å": 0.5, "at_the_start": {"neighbours": {"C": {"count": 2, "shortest_Å": 2.09, "mean_Å": 2.15}, "Ta": {"count": 7, "shortest_Å": 2.64, "mean_Å": 2.87}}, "charge_e": 0.84, "volume_Å³": 3.2, "moment_μB": 0.0}, "host_atoms_displaced_over_1_Å_at_the_start": {"C": 2}, "rise_in_the_cell's_pressure_on_insertion_GPa": 0.17, "estimated_change_at_a_relaxed_volume_eV": {"solution_energy": -0.01, "barrier": -0.08}, "at_the_top": {"neighbours": {"C": {"count": 3, "shortest_Å": 2.22, "mean_Å": 2.3}, "Ta": {"count": 5, "shortest_Å": 2.32, "mean_Å": 2.66}}, "charge_e": 0.82, "volume_Å³": 3.0, "moment_μB": 0.0}, "moving_most_across_the_top": "the guest", "at_the_end": {"neighbours": {"C": {"count": 3, "shortest_Å": 2.0, "mean_Å": 2.03}, "Ta": {"count": 8, "shortest_Å": 2.4, "mean_Å": 2.82}}, "charge_e": 0.8, "volume_Å³": 2.6, "moment_μB": 0.0}, "jump_Å": 4.41, "neighbours_left_behind": 8, "other_atoms_that_moved_over_1_Å": [], "band": [[0.0, 0.0], [0.5, 0.35], [1.2, 0.52], [2.5, 1.4], [3.5], [4.3, 1.1], [4.4, 1.13]], "band's_warnings": ["neb_end_point"], "other_bands'_tops_eV": ["1.55", "1.55", "1.55", "1.66", "2.70 (unfinished)"], "moved_with_spin": false, "rise_in_the_cell's_pressure_from_start_to_top_GPa": 1.24}, "notes_on_the_results": {"doubts": ["The host settled by 0.8 eV around this guest, so its cell is no longer quite the one that other guests met."]}}, {"cell": 1, "barrier_eV": {"PBEsol": 2.94, "RPBE": 2.66}, "end_over_start_eV": {"PBEsol": 2.91, "RPBE": 2.58}, "log10_of_the_hop's_rate_per_s": {"100 °C": {"r²SCAN": -24.7, "PBEsol": -26.8, "RPBE": -23.0, "spread": 3.8}, "400 °C": {"r²SCAN": -7.7, "PBEsol": -8.8, "RPBE": -6.8, "spread": 2.0}}, "host_settled_in_another_run_by_eV": {"r²SCAN": 1.09}, "in_r²SCAN": {"start's_distance_from_the_void_Å": 1.3, "at_the_start": {"neighbours": {"C": {"count": 4, "shortest_Å": 2.03, "mean_Å": 2.15}, "Ta": {"count": 6, "shortest_Å": 2.67, "mean_Å": 2.95}}, "charge_e": 0.86, "volume_Å³": 3.1, "moment_μB": 0.0}, "host_atoms_displaced_over_1_Å_at_the_start": {"C": 2, "Ta": 2}, "rise_in_the_cell's_pressure_on_insertion_GPa": 0.63, "estimated_change_at_a_relaxed_volume_eV": {"solution_energy": -0.04, "barrier": -0.1}, "at_the_top": {"neighbours": {"C": {"count": 3, "shortest_Å": 1.79, "mean_Å": 2.03}, "Ta": {"count": 7, "shortest_Å": 2.27, "mean_Å": 2.68}}, "charge_e": 0.8, "volume_Å³": 2.5, "moment_μB": 0.0}, "moving_most_across_the_top": "Ta, 2.3 Å from the guest", "at_the_end": {"neighbours": {"C": {"count": 3, "shortest_Å": 1.81, "mean_Å": 2.04}, "Ta": {"count": 7, "shortest_Å": 2.3, "mean_Å": 2.68}}, "charge_e": 0.8, "volume_Å³": 2.5, "moment_μB": 0.0}, "jump_Å": 3.9, "neighbours_left_behind": 9, "other_atoms_that_moved_over_1_Å": ["Ta 1.2"], "band": [[0.0, 0.0], [0.9, 0.08], [1.6, 0.24], [2.0, 0.69], [2.7, 1.59], [3.5, 2.63], [3.8, 2.84], [3.9, 2.77]], "other_bands'_tops_eV": ["2.84", "2.84", "3.07", "3.48 (unfinished)", "4.55 (unfinished)"], "moved_with_spin": false, "rise_in_the_cell's_pressure_from_start_to_top_GPa": 1.13}}, {"cell": 2, "solution_energy_eV": {"r²SCAN": -0.86, "PBEsol": -1.08, "RPBE": -0.76}, "barrier_eV": {"r²SCAN": 1.81, "PBEsol": 1.75}, "top_over_the_element_eV": {"r²SCAN": 0.94, "RPBE": 0.86}, "end_over_start_eV": {"r²SCAN": -0.1, "PBEsol": -0.03, "RPBE": -0.08}, "log10_of_the_hop's_rate_per_s": {"100 °C": {"r²SCAN": -11.5, "PBEsol": -10.7, "RPBE": -9.0, "spread": 2.5}, "400 °C": {"r²SCAN": -0.4, "PBEsol": 0.1, "RPBE": 1.0, "spread": 1.4}}, "in_r²SCAN": {"start's_distance_from_the_void_Å": 0.4, "at_the_start": {"neighbours": {"C": {"count": 4, "shortest_Å": 2.01, "mean_Å": 2.18}, "Ta": {"count": 11, "shortest_Å": 2.58, "mean_Å": 2.99}}, "charge_e": 0.85, "volume_Å³": 2.8, "moment_μB": 0.0}, "host_atoms_displaced_over_1_Å_at_the_start": {}, "rise_in_the_cell's_pressure_on_insertion_GPa": 0.3, "estimated_change_at_a_relaxed_volume_eV": {"solution_energy": 0.0, "barrier": -0.06}, "at_the_top": {"neighbours": {"C": {"count": 3, "shortest_Å": 2.19, "mean_Å": 2.28}, "Ta": {"count": 9, "shortest_Å": 2.68, "mean_Å": 2.98}}, "charge_e": 0.85, "volume_Å³": 3.3, "moment_μB": 0.0}, "moving_most_across_the_top": "C, 5.4 Å from the guest", "at_the_end": {"neighbours": {"C": {"count": 4, "shortest_Å": 2.0, "mean_Å": 2.1}, "Ta": {"count": 9, "shortest_Å": 2.58, "mean_Å": 2.84}}, "charge_e": 0.83, "volume_Å³": 2.6, "moment_μB": 0.0}, "jump_Å": 3.79, "neighbours_left_behind": 10, "other_atoms_that_moved_over_1_Å": [], "band": [[0.0, 0.0], [0.2, 0.78], [0.2, 1.74], [0.1, 1.59], [0.2, 1.81], [0.7, 0.95], [2.2, 0.82], [3.3, 0.62], [3.4, 1.25], [3.5, 0.46], [3.8, -0.11]], "other_bands'_tops_eV": ["1.81", "1.81", "1.84"], "moved_with_spin": false, "rise_in_the_cell's_pressure_from_start_to_top_GPa": 1.66}}, {"cell": 2, "solution_energy_eV": {"r²SCAN": -0.96, "PBEsol": -1.11, "RPBE": -0.84}, "barrier_eV": {"PBEsol": 1.11, "RPBE": 1.11}, "top_over_the_element_eV": {"r²SCAN": 0.22, "PBEsol": 0.0, "RPBE": 0.27}, "end_over_start_eV": {"r²SCAN": 1.1, "PBEsol": 1.03}, "log10_of_the_hop's_rate_per_s": {"100 °C": {"r²SCAN": -3.1, "PBEsol": -2.1, "RPBE": -2.1, "spread": 1.0}, "400 °C": {"r²SCAN": 4.3, "PBEsol": 4.8, "RPBE": 4.8, "spread": 0.5}}, "in_r²SCAN": {"start's_distance_from_the_void_Å": 2.4, "at_the_start": {"neighbours": {"C": {"count": 4, "shortest_Å": 2.0, "mean_Å": 2.1}, "Ta": {"count": 9, "shortest_Å": 2.58, "mean_Å": 2.84}}, "charge_e": 0.83, "volume_Å³": 2.6, "moment_μB": 0.0}, "host_atoms_displaced_over_1_Å_at_the_start": {}, "rise_in_the_cell's_pressure_on_insertion_GPa": 0.47, "estimated_change_at_a_relaxed_volume_eV": {"solution_energy": 0.0, "barrier": 0.0}, "at_the_top": {"neighbours": {"C": {"count": 4, "shortest_Å": 1.97, "mean_Å": 2.22}, "Ta": {"count": 7, "shortest_Å": 2.42, "mean_Å": 2.8}}, "charge_e": 0.83, "volume_Å³": 2.6, "moment_μB": 0.0}, "moving_most_across_the_top": "the guest", "at_the_end": {"neighbours": {"C": {"count": 4, "shortest_Å": 1.96, "mean_Å": 2.1}, "Ta": {"count": 7, "shortest_Å": 2.43, "mean_Å": 2.7}}, "charge_e": 0.82, "volume_Å³": 2.5, "moment_μB": 0.0}, "jump_Å": 2.15, "neighbours_left_behind": 8, "other_atoms_that_moved_over_1_Å": [], "band": [[0.0, 0.0], [0.4, 0.21], [0.8, 0.67], [1.2, 1.05], [1.7, 1.18], [1.9, 1.15], [2.1, 1.11]], "other_bands'_tops_eV": ["1.18", "1.47 (unfinished)", "3.05 (unfinished)"], "moved_with_spin": false, "rise_in_the_cell's_pressure_from_start_to_top_GPa": 0.11}}, {"cell": 3, "barrier_eV": {"PBEsol": 1.63, "RPBE": 1.56}, "end_over_start_eV": {"PBEsol": 1.09, "RPBE": 0.94}, "log10_of_the_hop's_rate_per_s": {"100 °C": {"r²SCAN": -9.0, "PBEsol": -9.2, "RPBE": -8.2, "spread": 1.0}, "400 °C": {"r²SCAN": 1.0, "PBEsol": 0.9, "RPBE": 1.4, "spread": 0.5}}, "in_r²SCAN": {"start's_distance_from_the_void_Å": 0.4, "at_the_start": {"neighbours": {"C": {"count": 3, "shortest_Å": 2.13, "mean_Å": 2.19}, "Ta": {"count": 10, "shortest_Å": 2.9, "mean_Å": 3.1}}, "charge_e": 0.87, "volume_Å³": 3.2, "moment_μB": 0.0}, "host_atoms_displaced_over_1_Å_at_the_start": {}, "rise_in_the_cell's_pressure_on_insertion_GPa": 0.34, "estimated_change_at_a_relaxed_volume_eV": {"solution_energy": 0.0, "barrier": -0.01}, "at_the_top": {"neighbours": {"C": {"count": 2, "shortest_Å": 1.88, "mean_Å": 1.89}, "Ta": {"count": 8, "shortest_Å": 2.48, "mean_Å": 2.92}}, "charge_e": 0.82, "volume_Å³": 2.8, "moment_μB": 0.0}, "moving_most_across_the_top": "the guest", "at_the_end": {"neighbours": {"C": {"count": 5, "shortest_Å": 1.98, "mean_Å": 2.13}, "Ta": {"count": 7, "shortest_Å": 2.63, "mean_Å": 2.81}}, "charge_e": 0.83, "volume_Å³": 2.6, "moment_μB": 0.0}, "jump_Å": 3.79, "neighbours_left_behind": 11, "other_atoms_that_moved_over_1_Å": [], "band": [[0.0, 0.0], [0.4, 0.1], [1.3, 0.92], [2.4, 1.54], [3.0, 1.65], [3.4, 1.45], [3.7, 1.32], [3.8, 1.14]], "band's_warnings": ["neb_end_point"], "other_bands'_tops_eV": ["3.78 (unfinished)", "4.10 (unfinished)", "4.19 (unfinished)"], "proposed_paths_that_gave_no_band": 1, "moved_with_spin": false, "rise_in_the_cell's_pressure_from_start_to_top_GPa": 0.4}}, {"cell": 3, "solution_energy_eV": {"r²SCAN": -1.04, "PBEsol": -1.17, "RPBE": -0.92}, "barrier_eV": {"r²SCAN": 1.38, "PBEsol": 1.44, "RPBE": 1.35}, "top_over_the_element_eV": {"PBEsol": 0.27, "RPBE": 0.43}, "end_over_start_eV": {"r²SCAN": 0.47, "PBEsol": 0.56}, "log10_of_the_hop's_rate_per_s": {"100 °C": {"r²SCAN": -5.7, "PBEsol": -6.6, "RPBE": -5.3, "spread": 1.3}, "400 °C": {"r²SCAN": 2.8, "PBEsol": 2.4, "RPBE": 3.0, "spread": 0.6}}, "in_r²SCAN": {"start's_distance_from_the_void_Å": 0.4, "at_the_start": {"neighbours": {"C": {"count": 5, "shortest_Å": 2.05, "mean_Å": 2.21}, "Ta": {"count": 7, "shortest_Å": 2.61, "mean_Å": 2.87}}, "charge_e": 0.84, "volume_Å³": 2.8, "moment_μB": 0.0}, "host_atoms_displaced_over_1_Å_at_the_start": {}, "rise_in_the_cell's_pressure_on_insertion_GPa": 0.48, "estimated_change_at_a_relaxed_volume_eV": {"solution_energy": -0.01, "barrier": -0.03}, "at_the_top": {"neighbours": {"C": {"count": 4, "shortest_Å": 1.78, "mean_Å": 1.82}, "Ta": {"count": 7, "shortest_Å": 2.52, "mean_Å": 2.97}}, "charge_e": 0.82, "volume_Å³": 2.4, "moment_μB": 0.0}, "moving_most_across_the_top": "the guest", "at_the_end": {"neighbours": {"C": {"count": 6, "shortest_Å": 1.89, "mean_Å": 2.08}, "Ta": {"count": 6, "shortest_Å": 2.58, "mean_Å": 2.77}}, "charge_e": 0.83, "volume_Å³": 2.4, "moment_μB": 0.0}, "jump_Å": 2.42, "neighbours_left_behind": 6, "other_atoms_that_moved_over_1_Å": [], "band": [[0.0, 0.0], [0.4, 0.18], [0.9, 0.9], [1.4, 1.37], [1.9, 1.05], [2.3, 0.54], [2.4, 0.42]], "other_bands'_tops_eV": ["1.37", "2.93 (unfinished)", "3.81 (unfinished)"], "moved_with_spin": false, "rise_in_the_cell's_pressure_from_start_to_top_GPa": 0.74}}], "run_times": ["a search for paths on the learned potential PET-MAD-S 1.6 (113 atoms): 3,160 s on 16 vCPUs (AMD EPYC).", "r²SCAN relaxations and elastic bands in our DFT code, for a guest in a void, 13 runs (113 atoms): 24 to 116 s each on one H100.", "searches for saddles and their ends with a learned potential, and not DFT, 6 runs (113 atoms): 22 to 142 s each on one shared H100.", "searches for lower electronic states, and single points in r²SCAN, PBEsol and RPBE, in our DFT code, 9 runs (112 to 113 atoms): 33 to 114 s each on one H100.", "a search for paths on the learned potential PET-MAD-S 1.6 (113 atoms): 3,125 s on 4 vCPUs (AMD EPYC).", "r²SCAN relaxation of an element's crystal in our DFT code (1 atoms): 8 s on 8 vCPUs (AMD EPYC).", "PBEsol relaxation of an element's crystal in our DFT code (1 atoms): 7 s on 8 vCPUs (AMD EPYC).", "RPBE relaxation of an element's crystal in our DFT code (1 atoms): 6 s on 8 vCPUs (AMD EPYC).", "searches for lower electronic states, and single points in r²SCAN, PBEsol and RPBE, in our DFT code, 2 runs (112 atoms): 33 to 38 s each on one H200."]}